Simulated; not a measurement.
{"material": "amorphous SiO₂/largely crystalline HfO₂ with an oxide layer of 50% Al and 50% Ta", "family": "dipole layers between amorphous silica and largely crystalline hafnia", "design": {"dopant": "Ta", "codopant": "Al", "share": 50}, "added_cations_1e14_per_cm2": {"Al": 3.63, "Ta": 3.63}, "method": "Learned potentials made this structure. NEP89 quenched the two films, and PET-MAD relaxed them, and then, with every mass set to 25 u, melted the middle of the stack at 5000 K, held it at 3200 K for 4.5 ps, cooled it to 1400 K in 9 ps and then to 100 K, and relaxed it. r²SCAN at 500 eV (PAW, Γ point, dipole correction) then relaxed it for up to 12 steps, towards 0.12 eV/Å. Atoms tagged 0 stayed where the potentials put them, and those tagged 2 moved as one body. The undoped stacks' and crystalline oxides' values were calculated beforehand in the DFT code, with the same PAW files. A threshold shift is the vacuum step of a blank, which is the same stack with a layer of HfO₂, less this stack's.", "check_against_measurements": "This method missed its check: for six elements, differences between mean shifts were 0.32 V off, where 0.25 was allowed and predicting no change gives 0.44. That supports a large change's direction, and not its size. The other quantities are unchecked. Measured with Al alone, in other stacks: +40 mV for each 10¹⁴/cm² (Suarez-Segovia et al., IEEE Electron Device Letters), and +0.12 V for 0.56 nm of its oxide (Zheng et al., IEEE Transactions on Electron Devices, 2022).", "limits": "There is no silicon channel, gate metal or fixed charge, and the layer was put at the interface by hand. The potentials have no explicit long-range electrostatics. PET-MAD's energies favour large dipoles more than r²SCAN's do, so it probably exaggerates differences between layers. The slab's free faces can set its gap. The melt's height is fixed by an assumed volume for each oxide, which the added thickness mostly repeats.", "note": "This is one small glass. Its step scatters from glass to glass by 0.6 to 1.2 V, depending on the layer, so only the mean of many is a prediction. A state's shares are as the DFT code divides it among the atoms, and another division would give other shares.", "zero_of_the_shifts": "The blank only adds HfO₂ to HfO₂, which should shift nothing, yet its vacuum step lies 0.26 ± 0.05 V from that of the stack with no layer, for an unknown cause. So the zero of these shifts is unsure by about that much, and those from the blank were mostly more negative than the measured ones.", "threshold_shift_of_all_cells_V": {"mean": 0.101, "standard_error": 0.066, "cells": 125, "mean_from_the_stack_with_no_layer": 0.368}, "r2SCAN": {"vacuum_step_hafnia_less_silica_eV": -1.751, "slab_gap_eV": 3.824, "highest_filled_state_shares": {"Si": 0.0, "O": 0.95, "Hf": 0.0, "Ta": 0.03, "Al": 0.01}, "lowest_empty_state_shares": {"Si": 0.0, "O": 0.35, "Hf": 0.05, "Ta": 0.58, "Al": 0.02}, "threshold_shift_V": 0.899, "largest_force_left_eV_per_angstrom": 0.106, "dopants": {"Al": {"effective_coordination_number": 3.96, "oxygen_bond_angstrom": 1.797, "share_of_its_oxygens_on_Si": 0.21, "share_of_its_oxygens_on_Hf": 0.5}, "Ta": {"effective_coordination_number": 4.7, "oxygen_bond_angstrom": 1.908, "share_of_its_oxygens_on_Si": 0.47, "share_of_its_oxygens_on_Hf": 0.26}}, "Si_O_Si_bridges": 41, "oxygens_on_one_Si": 14, "O_O_bonds": 0}, "structure_from_the_learned_potentials": {"cell_angstrom": [10.5, 10.5, 29.0], "elements": "Si O Si O O O O O O Si O O O O Si Si O Si O Si O O O O Si O Si Si O O Si O O Si Si Si O O O Si O Si O O O Si Si Si Si O O O O O O O O O O O Si Si O O Si O O Si O O O O O O O Hf Hf O O Hf O O O Hf O O Hf O Hf O O Hf O Hf O O Hf Hf O O Hf O O Hf O O O O Hf Hf Hf O O O O O Hf O Hf O O O O O O O O Hf Hf O O O Hf Hf Hf O O O O O O Hf Hf O O Ta Ta Al O O O O O Ta O O Ta O O Al Al O O Al O O O O", "tags": "000101000011010100011110011110011111011001010010000110010001110111100011112121111121212121212111112212112121222211122122222112111221221212221222111111111111111111111111", "positions_angstrom": [[9.522, 5.212, 6.38], [1.116, 10.161, 7.59], [8.882, 2.516, 6.373], [1.765, 9.601, 11.645], [2.77, 6.05, 5.547], [7.04, 0.842, 12.887], [8.828, 3.955, 5.596], [6.67, 3.954, 8.946], [2.35, 8.626, 5.665], [1.227, 9.735, 6.001], [10.082, 8.661, 12.608], [6.955, 6.254, 11.839], [7.623, 1.512, 6.106], [6.507, 9.945, 10.731], [9.323, 7.994, 6.319], [3.451, 4.425, 9.14], [2.025, 3.406, 5.285], [4.542, 7.228, 8.83], [2.175, 1.933, 7.336], [2.679, 0.339, 11.169], [8.439, 1.175, 10.497], [0.165, 1.269, 9.127], [2.153, 1.776, 11.645], [5.944, 7.46, 8.012], [6.15, 8.318, 6.632], [4.166, 10.467, 11.636], [9.467, 8.467, 14.096], [9.839, 7.948, 9.436], [2.753, 0.466, 9.547], [8.635, 5.38, 7.747], [1.447, 2.0, 5.878], [5.924, 3.028, 14.47], [6.095, 2.124, 10.842], [6.44, 4.333, 15.329], [8.354, 5.878, 11.135], [2.39, 3.364, 11.838], [1.71, 0.561, 5.158], [4.27, 3.064, 9.273], [1.578, 7.006, 12.648], [3.375, 7.465, 6.116], [9.518, 6.581, 5.537], [7.055, 0.886, 11.301], [7.717, 8.217, 6.212], [4.331, 5.754, 9.445], [3.365, 7.484, 7.741], [2.111, 4.739, 6.261], [0.92, 8.25, 11.766], [8.258, 4.146, 8.723], [6.875, 0.624, 7.272], [3.033, 4.495, 7.557], [9.944, 7.774, 7.826], [10.11, 7.077, 14.685], [9.399, 5.753, 12.404], [5.924, 9.937, 6.724], [8.842, 2.826, 7.971], [9.673, 9.486, 9.829], [4.935, 7.755, 5.66], [0.576, 4.932, 6.759], [10.242, 9.147, 5.631], [0.678, 7.566, 10.305], [9.231, 0.43, 9.3], [5.798, 2.664, 9.362], [5.98, 1.523, 8.264], [8.652, 7.089, 10.096], [5.124, 9.232, 11.171], [8.696, 4.532, 10.247], [5.293, 8.274, 12.444], [1.67, 0.915, 8.488], [10.326, 1.927, 6.001], [8.086, 10.448, 8.117], [2.444, 4.201, 10.413], [4.463, 8.353, 9.984], [6.795, 6.178, 18.061], [8.418, 2.37, 18.197], [1.514, 4.649, 23.838], [3.021, 2.156, 19.547], [8.519, 6.094, 22.308], [3.596, 1.12, 17.914], [9.902, 0.315, 18.266], [10.426, 6.085, 19.339], [1.439, 5.109, 17.541], [0.213, 2.402, 15.988], [6.762, 2.259, 21.832], [10.134, 2.112, 19.464], [1.507, 2.206, 23.775], [8.567, 6.518, 20.122], [3.262, 3.502, 23.414], [9.743, 4.135, 19.393], [6.764, 3.509, 23.418], [10.025, 1.534, 13.304], [5.017, 9.9, 23.835], [0.767, 6.601, 16.396], [10.261, 7.501, 21.817], [3.41, 7.452, 19.742], [8.426, 1.107, 20.267], [1.352, 0.854, 20.123], [8.017, 0.366, 17.454], [4.961, 10.074, 18.558], [6.767, 10.228, 22.021], [8.52, 9.906, 23.832], [6.758, 2.119, 19.723], [3.267, 4.973, 22.023], [7.068, 9.173, 18.316], [6.825, 7.496, 19.569], [10.263, 10.228, 22.011], [6.246, 1.085, 18.062], [3.262, 2.252, 21.827], [1.611, 10.279, 16.745], [5.017, 0.843, 22.312], [10.267, 8.755, 23.401], [1.514, 0.84, 22.3], [10.256, 2.255, 21.821], [9.828, 9.678, 15.107], [6.527, 3.955, 19.108], [0.966, 4.973, 15.067], [8.515, 2.213, 23.784], [5.017, 6.091, 22.311], [1.36, 2.638, 18.393], [3.268, 8.754, 23.405], [6.777, 7.507, 21.826], [3.27, 7.5, 21.822], [3.269, 10.224, 22.014], [5.011, 4.652, 23.843], [5.168, 8.673, 19.96], [4.061, 6.94, 17.82], [1.516, 7.458, 23.77], [4.924, 1.104, 20.153], [1.081, 9.758, 18.523], [8.185, 4.536, 17.959], [8.526, 7.463, 23.783], [6.766, 4.979, 22.029], [3.769, 3.861, 19.131], [8.515, 0.847, 22.306], [1.516, 6.086, 22.304], [4.986, 5.114, 18.224], [5.01, 2.209, 23.788], [2.055, 0.642, 14.45], [5.022, 7.459, 23.781], [8.516, 4.657, 23.839], [10.266, 4.973, 22.018], [5.07, 6.211, 20.129], [6.772, 8.756, 23.411], [10.262, 3.503, 23.41], [1.518, 9.9, 23.825], [6.78, 5.476, 14.286], [3.182, 0.624, 16.028], [0.506, 5.608, 13.341], [1.441, 3.493, 16.714], [7.764, 3.981, 16.146], [4.307, 9.541, 16.62], [1.076, 4.063, 12.495], [9.491, 6.012, 17.519], [5.158, 4.602, 16.298], [6.389, 7.183, 13.54], [2.325, 7.581, 15.824], [0.578, 7.855, 18.288], [0.185, 0.949, 14.784], [7.855, 8.257, 13.979], [4.652, 1.042, 14.759], [6.45, 1.266, 14.424], [3.991, 7.78, 16.189], [2.955, 9.296, 19.128], [3.559, 3.497, 12.954], [4.097, 2.811, 14.441], [5.184, 7.433, 14.973], [7.555, 0.726, 15.64], [1.748, 6.284, 20.186], [2.963, 2.72, 15.868]]}, "structure_after_r2SCAN": {"cell_angstrom": [10.5, 10.5, 29.0], "elements": "Si O Si O O O O O O Si O O O O Si Si O Si O Si O O O O Si O Si Si O O Si O O Si Si Si O O O Si O Si O O O Si Si Si Si O O O O O O O O O O O Si Si O O Si O O Si O O O O O O O Hf Hf O O Hf O O O Hf O O Hf O Hf O O Hf O Hf O O Hf Hf O O Hf O O Hf O O O O Hf Hf Hf O O O O O Hf O Hf O O O O O O O O Hf Hf O O O Hf Hf Hf O O O O O O Hf Hf O O Ta Ta Al O O O O O Ta O O Ta O O Al Al O O Al O O O O", "tags": "000101000011010100011110011110011111011001010010000110010001110111100011112121111121212121212111112212112121222211122122222112111221221212221222111111111111111111111111", "positions_angstrom": [[9.522, 5.212, 6.38], [1.116, 10.161, 7.59], [8.882, 2.516, 6.373], [1.887, 9.569, 11.642], [2.77, 6.05, 5.547], [7.185, 0.748, 12.796], [8.828, 3.955, 5.596], [6.67, 3.954, 8.946], [2.35, 8.626, 5.665], [1.227, 9.735, 6.001], [10.208, 8.632, 12.569], [7.002, 6.22, 11.753], [7.623, 1.512, 6.106], [6.548, 9.959, 10.603], [9.323, 7.994, 6.319], [3.464, 4.427, 9.126], [2.025, 3.406, 5.285], [4.542, 7.228, 8.83], [2.175, 1.933, 7.336], [2.757, 0.327, 11.138], [8.47, 1.224, 10.433], [0.18, 1.28, 9.117], [2.23, 1.763, 11.611], [5.944, 7.46, 8.012], [6.15, 8.318, 6.632], [4.252, 10.484, 11.597], [9.61, 8.439, 14.06], [9.893, 7.97, 9.426], [2.775, 0.441, 9.517], [8.635, 5.38, 7.747], [1.447, 2.0, 5.878], [6.137, 3.015, 14.311], [6.117, 2.121, 10.839], [6.682, 4.294, 15.192], [8.43, 5.849, 11.109], [2.466, 3.348, 11.794], [1.71, 0.561, 5.158], [4.275, 3.063, 9.28], [1.678, 6.941, 12.558], [3.375, 7.465, 6.116], [9.518, 6.581, 5.537], [7.101, 0.878, 11.221], [7.717, 8.217, 6.212], [4.347, 5.752, 9.438], [3.365, 7.484, 7.741], [2.111, 4.739, 6.261], [1.038, 8.222, 11.715], [8.258, 4.146, 8.723], [6.875, 0.624, 7.272], [3.033, 4.495, 7.557], [9.944, 7.774, 7.826], [10.273, 7.054, 14.64], [9.474, 5.736, 12.376], [5.924, 9.937, 6.724], [8.842, 2.826, 7.971], [9.686, 9.5, 9.83], [4.935, 7.755, 5.66], [0.576, 4.932, 6.759], [10.242, 9.147, 5.631], [0.771, 7.607, 10.235], [9.252, 0.435, 9.268], [5.803, 2.664, 9.361], [5.98, 1.523, 8.264], [8.754, 7.075, 10.109], [5.196, 9.244, 11.124], [8.736, 4.5, 10.236], [5.456, 8.333, 12.416], [1.67, 0.915, 8.488], [10.326, 1.927, 6.001], [8.086, 10.448, 8.117], [2.448, 4.208, 10.386], [4.469, 8.339, 9.998], [7.05, 6.146, 17.915], [8.668, 2.334, 18.063], [1.78, 4.6, 23.69], [3.285, 2.112, 19.405], [8.785, 6.045, 22.16], [3.865, 1.088, 17.775], [10.164, 0.285, 18.119], [10.681, 6.041, 19.236], [1.687, 5.091, 17.441], [0.439, 2.372, 15.897], [7.028, 2.21, 21.684], [10.391, 2.075, 19.315], [1.773, 2.157, 23.627], [8.808, 6.455, 19.996], [3.529, 3.453, 23.266], [10.003, 4.091, 19.242], [7.03, 3.46, 23.271], [10.211, 1.474, 13.242], [5.283, 9.851, 23.687], [0.982, 6.579, 16.317], [10.527, 7.452, 21.669], [3.661, 7.419, 19.599], [8.679, 1.056, 20.116], [1.608, 0.805, 19.982], [8.277, 0.322, 17.316], [5.221, 10.031, 18.413], [7.033, 10.18, 21.873], [8.786, 9.857, 23.684], [7.014, 2.084, 19.572], [3.533, 4.924, 21.875], [7.33, 9.126, 18.17], [7.086, 7.455, 19.425], [10.53, 10.179, 21.863], [6.512, 1.034, 17.926], [3.528, 2.202, 21.679], [1.852, 10.249, 16.642], [5.283, 0.794, 22.164], [10.533, 8.706, 23.253], [1.781, 0.791, 22.152], [10.522, 2.206, 21.673], [9.994, 9.64, 15.08], [6.795, 3.922, 18.965], [1.14, 4.938, 15.008], [8.781, 2.164, 23.636], [5.283, 6.042, 22.163], [1.628, 2.612, 18.265], [3.534, 8.705, 23.257], [7.043, 7.458, 21.678], [3.537, 7.451, 21.674], [3.535, 10.176, 21.866], [5.277, 4.603, 23.695], [5.422, 8.628, 19.811], [4.291, 6.888, 17.685], [1.782, 7.409, 23.622], [5.189, 1.054, 20.011], [1.329, 9.723, 18.411], [8.442, 4.5, 17.815], [8.793, 7.414, 23.635], [7.032, 4.93, 21.881], [4.057, 3.802, 19.009], [8.781, 0.798, 22.158], [1.782, 6.037, 22.156], [5.245, 5.076, 18.093], [5.276, 2.16, 23.64], [2.245, 0.618, 14.348], [5.288, 7.41, 23.633], [8.782, 4.608, 23.691], [10.532, 4.924, 21.87], [5.33, 6.174, 19.983], [7.038, 8.707, 23.263], [10.528, 3.454, 23.262], [1.784, 9.851, 23.677], [7.015, 5.47, 14.187], [3.406, 0.604, 15.902], [0.596, 5.575, 13.293], [1.668, 3.493, 16.579], [8.015, 3.946, 16.0], [4.538, 9.505, 16.484], [1.154, 4.016, 12.481], [9.73, 6.003, 17.422], [5.415, 4.538, 16.183], [6.541, 7.168, 13.455], [2.516, 7.58, 15.715], [0.835, 7.817, 18.207], [0.379, 0.902, 14.72], [8.002, 8.236, 13.942], [4.865, 1.026, 14.631], [6.658, 1.254, 14.32], [4.175, 7.758, 16.087], [3.213, 9.256, 18.982], [3.682, 3.498, 12.86], [4.306, 2.793, 14.306], [5.338, 7.339, 14.884], [7.809, 0.78, 15.522], [2.014, 6.23, 20.057], [3.19, 2.695, 15.745]]}, "run_times": ["melt and quench of 2 cells with the learned potential PET-MAD, 64 runs (168 atoms): 2,241 to 5,120 s each on 4 vCPUs (AMD EPYC, Intel Xeon).", "r²SCAN relaxation, 128 runs (168 atoms): 85 to 1,260 s each on 16 vCPUs (AMD EPYC, Intel Xeon).", "HSE06 single point, 3 runs (168 atoms): 426 to 1,190 s each on 16 vCPUs (AMD EPYC, Intel Xeon)."]}